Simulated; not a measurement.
{"formula": "Ba2MgB2S6", "space_group": "C2/m", "property": "Seebeck coefficient against doping and temperature", "of": {"carriers": "electrons"}, "method": {"name": "Boltzmann equation at a constant relaxation time, on r²SCAN's bands with spin–orbit coupling", "program": "The DFT code and BoltzTraP2 26.3.1", "known_error": "In our only tests with gaps over 1 eV in r²SCAN, on three oxides and TiCoSb, whose gaps reach 2.2 eV, it fell short of all 14 measured coefficients, typically by a third."}, "notes": ["BoltzTraP2 interpolated the bands from 332 k-points that symmetry leaves distinct, and misses further points near the edges by about 1 meV.", "Each mass is that of one parabolic band with as many electrons and the same conductivity or Seebeck coefficient.", "The values without an axis are for grains of all orientations side by side. In so low a symmetry the axes are the conductivity's principal ones, which are found anew at each doping and temperature.", "While one sign of carrier conducts, the coefficient depends on how the relaxation time changes with energy, and not on its length. The second set of values has scattering in proportion to the density of states, which in doped crystals missed measurements by more, nearly always falling short, and sometimes had the wrong sign.", "The highest power factor is sought among the dopings of 10¹⁷ to 10²¹ per cm³ that give the coefficient the carriers' own sign, and leave the Fermi level within 0.5 eV of the gap.", "Doping only moves the Fermi level in the static crystal's bands, which is crude at 10²¹ per cm³. Phonon drag and polarons are left out, and whether the crystal can be so doped or so heated isn't calculated.", "The remaining notes are on the crystal's structure and ground state.", "The gap in r²SCAN is typically 20 to 30% too narrow, by our tests."], "structure": {"cell": {"a": 11.452, "b": 6.45, "c": 7.671, "beta": 118.28}, "sites": [["Ba", "4i", 0.2078, 0, 0.7048], ["Mg", "2a", 0, 0, 0], ["B", "4i", 0.4462, 0, 0.2342], ["S", "4i", 0.272, 0, 0.1652], ["S", "8j", 0.0383, 0.2572, 0.2775]], "relaxed_in": "r²SCAN", "starting_structure": "a calculated one from the Alexandria database"}, "values": {"net_doping_per_cm3": [1e+18, 1e+19, 1e+20, 1e+21], "seebeck_coefficient_microvolt_per_K": {"300 K": [-531, -334, -152, -32], "600 K": [-614, -416, -223, -63], "900 K": [-659, -461, -265, -88]}, "seebeck_coefficient_with_scattering_by_density_of_states_microvolt_per_K": {"300 K": [-477, -283, -119, -11], "600 K": [-573, -376, -187, -31], "900 K": [-619, -421, -227, -51]}, "seebeck_coefficient_by_axis_microvolt_per_K": {"best conducting": {"300 K": [-534, -338, -154, -33], "600 K": [-616, -418, -224, -64], "900 K": [-661, -463, -267, -91]}, "second": {"300 K": [-535, -338, -156, -37], "600 K": [-620, -422, -228, -69], "900 K": [-666, -467, -271, -92]}, "third": {"300 K": [-512, -316, -136, -18], "600 K": [-597, -400, -208, -35], "900 K": [-638, -440, -244, -55]}}, "conductivity_over_relaxation_time_1e18_per_ohm_m_s": {"300 K": [0.035, 0.35, 3.3, 27], "600 K": [0.032, 0.32, 3.1, 26], "900 K": [0.03, 0.3, 2.9, 24]}, "conductivity_over_relaxation_time_by_axis_1e18_per_ohm_m_s": {"best conducting": {"300 K": [0.06, 0.6, 5.8, 48], "600 K": [0.056, 0.56, 5.5, 46], "900 K": [0.052, 0.52, 5.1, 43]}, "second": {"300 K": [0.028, 0.28, 2.7, 24], "600 K": [0.026, 0.26, 2.6, 23], "900 K": [0.025, 0.25, 2.5, 22]}, "third": {"300 K": [0.017, 0.17, 1.5, 9.8], "600 K": [0.014, 0.14, 1.3, 8.6], "900 K": [0.012, 0.12, 1.1, 7.5]}}, "fermi_level_above_the_conduction_band_bottom_eV": {"300 K": [-0.1, -0.03, 0.04, 0.26], "600 K": [-0.25, -0.12, 0.01, 0.25], "900 K": [-0.42, -0.24, -0.05, 0.24]}, "conductivity_mass_in_electron_masses": {"300 K": [0.81, 0.81, 0.84, 1.0], "600 K": [0.88, 0.88, 0.9, 1.1], "900 K": [0.95, 0.95, 0.97, 1.2]}, "seebeck_mass_in_electron_masses": {"300 K": [1.3, 1.3, 1.3, 1.1], "600 K": [1.3, 1.3, 1.3, 1.1], "900 K": [1.2, 1.2, 1.2, 1.0]}, "highest_power_factor_over_relaxation_time_1e10_W_per_m_K2_s": {"300 K": 7.7, "600 K": 17, "900 K": 26}, "doping_at_that_power_factor_per_cm3": {"300 K": 1e+20, "600 K": 2e+20, "900 K": 3e+20}, "seebeck_coefficient_at_that_power_factor_microvolt_per_K": {"300 K": -146, "600 K": -157, "900 K": -168}, "gap_of_these_bands_eV": 2.15}, "ground_state": {"method": "r²SCAN", "program": "dft", "energy_above_hull_meV_per_atom": 38, "magnetic_order": "none"}, "notes_on_the_results": {"notes": ["The bands have a gap of 2.15 eV, against a gap of 2.16 eV without spin–orbit coupling.", "Within 0.3 eV of their bottom, the conduction bands have minima at a point near k = (0.39, 0, −0.2) (2 valleys). Here k is in the reciprocal axes of the conventional cell. Valleys with a barrier of under 15 meV between them count as one."]}, "run_times": {"this_property": ["r²SCAN+SOC single point with band energies, 3 runs (11 atoms, 36 k-points): from 15 s (bands at 55 k-points) to 42 s (bands at 169 k-points) on 16 vCPUs, summing to 84 s.", "BoltzTraP2, band interpolation and Boltzmann transport (11 atoms, 9 bands, 332 irreducible k-points): 5 s on 4 vCPUs (AMD EPYC).", "BoltzTraP2, band interpolation and search for valleys (11 atoms, 9 bands, 332 irreducible k-points): 3 s on 4 vCPUs (AMD EPYC).", "Together these used 23 vCPU-minutes."]}}